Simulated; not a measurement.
{"formula": "C16H20MnN10O4S2", "space_group": "P-1", "property": "magnetic ground state among collinear orders", "method": {"name": "r²SCAN+rVV10", "program": "dft", "known_error": "On insulators without a U in our tests, it told rightly whether a magnet has a net moment or is an antiferromagnet in 124 of 135, missed measured ordered moments by 0.4 μB on average, and gave an order to 9 of 22 that really have none. Its competing phases and elements may have used any of our builds. Put on one zero, their energies agreed within 0.13 meV per atom in nine of ten, but about one magnetic run in fifty ended in another state."}, "notes": ["The moments are spins alone, and a site's is that within a sphere whose radius is about 0.4 of its atom's shortest bond.", "Without a U, the gap in r²SCAN+rVV10 of a compound with moments on an open d shell can be several times too narrow."], "caution": "Some of these results are doubtful; see the notes after them.", "values": {"magnetic_order": "ferromagnetic", "kind_of_order_is_decided_in_this_method": false, "net_moment_μB_per_formula_unit": 5.0, "magnetisation_T": 0.11, "site_moments_μB": {"Mn": 4.2}, "list_of_orders": [{"order": "spins opposed in all of the Mn–Mn pairs at 6.49 Å, all at 9.22 Å and none at 10.16 Å", "energy_meV_per_magnetic_atom": -0.2}, {"order": "spins opposed in all of the Mn–Mn pairs at 6.49 Å, all at 9.22 Å and all at 10.16 Å", "energy_meV_per_magnetic_atom": -0.2}, {"order": "spins opposed in none of the Mn–Mn pairs at 6.49 Å, all at 9.22 Å and all at 10.16 Å", "energy_meV_per_magnetic_atom": -0.2}, {"order": "spins opposed in none of the Mn–Mn pairs at 6.49 Å, all at 9.22 Å and none at 10.16 Å", "energy_meV_per_magnetic_atom": -0.1}, {"order": "parallel spins", "energy_meV_per_magnetic_atom": 0}]}, "structure": {"cell": {"a": 6.493, "b": 9.223, "c": 10.156, "alpha": 66.63, "beta": 79.55, "gamma": 73.78}, "sites": [["Mn", "1a", 0, 0, 0], ["C", "2i", 0.0691, 0.2109, 0.3404], ["C", "2i", 0.111, 0.7107, 0.302], ["C", "2i", 0.2, 0.621, 0.4329], ["C", "2i", 0.2738, 0.2808, 0.9251], ["C", "2i", 0.317, 0.8961, 0.245], ["C", "2i", 0.3501, 0.6743, 0.4717], ["C", "2i", 0.4153, 0.8134, 0.3743], ["C", "2i", 0.4215, 0.1249, 0.5979], ["O", "2i", 0.0744, 0.847, 0.6737], ["O", "2i", 0.2464, 0.848, 0.8946], ["N", "2i", 0.1197, 0.3476, 0.2445], ["N", "2i", 0.1653, 0.8483, 0.2099], ["N", "2i", 0.1809, 0.1333, 0.4603], ["N", "2i", 0.1978, 0.1712, 0.9454], ["N", "2i", 0.3306, 0.1983, 0.479], ["H", "2i", -0.0094, 0.674, 0.2687], ["H", "2i", 0.0435, 0.4045, 0.1533], ["H", "2i", 0.1406, 0.0296, 0.5375], ["H", "2i", 0.1526, 0.5102, 0.5039], ["H", "2i", 0.1894, 0.8184, 0.8278], ["H", "2i", 0.2484, 0.3814, 0.2557], ["H", "2i", 0.3417, 0.7515, 0.955], ["H", "2i", 0.3622, 1.0053, 0.1669], ["H", "2i", 0.3798, 0.016, 0.6813], ["H", "2i", 0.4163, 0.6101, 0.5754], ["S", "2i", 0.377, 0.4328, 0.8989]], "relaxed_in": "r²SCAN+rVV10", "starting_structure": "a measured one from the Crystallography Open Database"}, "ground_state": {"method": "r²SCAN+rVV10", "program": "dft", "energy_above_hull_meV_per_atom": 193}, "notes_on_the_results": {"notes": ["By their coarse meshes of k-points, the list's energies can be several meV off.", "The lowest orders that were compared lie within 1 meV per magnetic atom of each other, so in this method the crystal would order only below about 10 K, if at all, unless other pairs of spins couple more strongly.", "Its volume ends 7% smaller than in the measured structure from which it began. The calculation leaves out thermal and zero-point expansion.", "The magnetic order is undecided, since the lowest states are too close to rank with confidence. One of them has opposed spins and no net moment, and the values are for another.", "No state is clearly lower than this one, of those found from eight collinear starts. The list's distances and energies, per Mn, are from rougher runs with fewer k-points, on the structure relaxed from parallel spins. With the full k-points, and relaxed only where that promised a gain, the best other state lies 0.2 meV per Mn lower. That is so slight that parallel spins are shown by convention. The list leaves out further states, from −0.1 up.", "Holding a net 1 μB per Mn in place of 5 costs 1.9 eV with no atom moved, so that wasn't relaxed. Holding a net 3 μB per Mn in place of 5 costs 1.6 eV with no atom moved, so that wasn't relaxed."]}}